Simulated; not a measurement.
{"formula": "LiTaO3", "space_group": "R3c", "property": "phonon-limited carrier mobility", "of": {"carriers": "electrons"}, "method": {"name": "Iterated Boltzmann equation with all phonons and electron–phonon matrix elements in PBEsol at the structure given, dipoles and quadrupoles included, on bands that our own script fitted to HSE06's, with spin–orbit coupling in the bands but not in the permittivities", "program": "ABINIT 10.8.3, and our DFT code for HSE06's bands", "known_error": "It leaves out defects and polarons, and in our tests on oxides of early transition metals, for KTaO₃'s and anatase's electrons, it gave five and eight times the measured mobilities."}, "notes": ["The conductivity mass is the harmonic mean over three axes.", "In an oxide whose conduction band is made of d states, as this one's may be, the electrons drag a distortion of the lattice along. This calculation leaves that out, and gave two such oxides five and eight times their measured mobilities.", "Values without an axis are means over directions.", "The acoustic phonons' share is that of the resistivity's mean over directions, on the coarser mesh of wavevectors.", "The remaining notes are on the crystal's structure and ground state.", "In a wide-gap oxide of Ti, V, Nb, Ta, Mo or W, the gap in r²SCAN is typically 0 to 15% below the measured edge of absorption, by our tests.", "With spin–orbit coupling a gap in r²SCAN is usually too narrow, so it needn't be nearer the real one than the gap without."], "caution": "Some of these results are doubtful; see the notes after them.", "structure": {"cell": {"a": 5.136, "c": 13.8}, "sites": [["Li", "6a", 0, 0, 0], ["Ta", "6a", 0, 0, 0.2168], ["O", "18b", 0.0471, 0.3437, 0.2856]], "relaxed_in": "r²SCAN", "starting_structure": "a measured one from the Crystallography Open Database"}, "values": {"drift_mobility_300K_cm2_per_V_s": 11, "drift_mobility_by_axis_300K_cm2_per_V_s": {"a": 7.7, "c": 18}, "weighted_mobility_300K_cm2_per_V_s": 53, "diffusion_coefficient_300K_cm2_per_s": 0.28, "momentum_relaxation_time_300K_fs": 10, "acoustic_branches_share_of_resistance_to_nearest_5_percent": 10, "conductivity_mass_300K_in_electron_masses": 1.6, "conductivity_mass_by_axis_300K_in_electron_masses": {"a": 2.3, "c": 0.95}, "density_of_states_mass_of_all_valleys_300K_in_electron_masses": 2.8, "effective_density_of_states_300K_1e19_per_cm3": 12, "modelled_seebeck_coefficient_at_1e18_per_cm3_300K_microvolt_per_K": -570, "modelled_highest_power_factor_300K_microwatt_per_cm_K2": 5.3, "electronic_permittivity": 4.3, "static_permittivity": 37.4, "highest_phonon_energy_meV": 111}, "measured": ["The measured static permittivity is 41.7, in the basal plane, at constant strain, at about 296 K, from the permittivity at constant stress, on a single crystal (Kushibiki et al., Journal of Applied Physics, 2002).", "A static permittivity can change greatly with temperature where a phonon is soft."], "ground_state": {"method": "r²SCAN", "program": "our DFT code", "energy_above_hull_meV_per_atom": 0, "magnetic_order": "none"}, "notes_on_the_results": {"notes": ["Of the electrons, 85% lie in one valley at Γ and 15% in three valleys at the zone-boundary point k = (0, 0.5, 1) in the cell's reciprocal vectors (118 meV further from the gap). HSE06 can misplace one valley against another by 0.1 eV, which could change the mobility severalfold.", "The permittivities are PBEsol's, with its gap widened by 1.57 eV, as much as HSE06 widens it between PBEsol's edges. With so large a part from the lattice, this calculation tends to overstate the static permittivity, sometimes twofold or more. 1/ε∞ − 1/ε₀, together with the polar phonons' energy, sets how strongly those of long wavelength scatter. The polar phonons that scatter most may lie below the highest. At shorter wavelengths the scattering keeps more of PBEsol's own screening.", "The Seebeck coefficient and the power factor are from a model with these carriers alone, in which the conductivity is a power of the energy, fitted to the Boltzmann equation's solution. The power factor is the highest within the doping that the model covers, at about 10²⁰ per cm³. The model leaves out scattering by dopants, screening by their carriers, and phonon drag. It also takes all the valleys as one band. Where some lie a little further from the gap, as here, that can leave the power factor too low, by as much as half. In our tests on 19 samples of seven crystals, within the doping that it covers, the model gave 0.3 to 1.4 times the measured Seebeck coefficients, and typically 0.8 times. It gave 1.2 to 6 times four measured power factors. Whether a crystal with so wide a gap can be doped that far isn't calculated.", "With PBEsol's own bands (conductivity mass 1.6 mₑ) and electronic permittivity (5.0), the mobility would be about the same. With a third as many wavevectors for the carriers, the mobility is 13% higher, so a finer mesh would probably lower it further. That is for the mean. The coarser mesh gives 8.9 in the basal plane and 20 along c.", "A first run, on a mesh of 14×14×14 wavevectors for the carriers, gave 13 cm²/(V s) as a mean over directions, with 8.9 in the basal plane and 20 along c. Since a third as many gave 16, a second run was made on 20×20×20, and the other numbers here are from that.", "The remaining notes are on the crystal's structure and ground state.", "Learned potentials relaxed some other structures of this formula and put them higher, and DFT didn't calculate them, so one may still be lower."]}, "run_times": {"this_property": ["ABINIT, PBEsol search for band valleys with its ground state (10 atoms, bands with spin–orbit coupling): 29 min on 32 vCPUs (Intel Xeon).", "ABINIT, PBEsol DFPT electron–phonon coupling with its ground state and iterative Boltzmann mobilities, 2 runs (10 atoms, 3×3×3 q-mesh, bands with spin–orbit coupling): 3.0 h (k-meshes up to 14×14×14 near the band edge) and 8.3 h (k-meshes up to 20×20×20 near the band edge) on 60 vCPUs (AMD EPYC)."]}}